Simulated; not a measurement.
{"material": "amorphous Al₀.₅Hf₀.₅O₁.₅N₀.₁₇ on GaN", "family": "amorphous insulators on GaN and silicon carbide", "design": {"channel": "GaN", "host": "Al", "guest": "Hf", "share": 0.5, "nitrogen": 0.1}, "what": "one cell of amorphous Al₀.₅Hf₀.₅O₁.₅N₀.₁₇", "formula": "Al21Hf21N7O63", "method": "Quenched from the melt with the learned potential PET-MAD, which also gave the vibrations, and relaxed with its cell in r²SCAN (our DFT code). The gap with vibrations is from one snapshot, so its difference from the gap at rest is noisy. A gap is at Γ. It passes over one filled level for every 20 anions, and up to as many empty ones that are spread over fewer than ten atoms. The optical permittivity is from r²SCAN in VASP.", "check_against_measurements": {"summary": "Barriers for holes were compared with 18 photoemission values from three groups, mostly of simple oxides on GaN. A change of insulator within one group's values was 0.63 eV off, against 1.03 eV for predicting no change, but among the metal oxides alone it was hardly better than predicting no change. Barriers for electrons failed the same check (1.6 eV off, no better than no change), and oxynitrides, the interface's own dipole and the other properties are unchecked.", "properties": {"barrier for holes": {"bar": "missed, with an error in a change of 0.63 eV, where 0.5 was allowed and predicting no change gives 1.03", "least_change_taken_as_resolved": "0.65 eV"}}, "failed": {"barrier for electrons": "an error in a change of 1.63 eV, against a bar of 0.50 and 1.60 for predicting no change"}}, "known_limit": "Against 12 measured cases on GaN and SiC, ten of this method's conduction edges were within about 0.8 eV, as often high as low. MgO's was about 3 eV too low, and that of an oxide of Al and Ti 1.5 eV too high. So a change in the barrier for electrons between insulators was no better than predicting none.", "caveats": ["By our own rule, a cell is partly crystallised if its cations' strongest Bragg peak is over half a perfect crystal's. Glassy ones have 0.15 to 0.4 of it, and some lie between.", "The hybrid's gaps of these glasses can miss those of real films by about 2 eV either way. Silica's is 9.9 eV against a measured 8.9 (Afanas'ev and Stesmans, 2000), and MgO's barriers on GaN are 2.3 eV for holes and 0.1 for electrons, against a measured 1.2 and 2.8 (Supardan and colleagues, 2019)."], "quench_ps": 14.1, "partly_crystallised": false, "density_g_cm3": 6.495, "optical_permittivity_zz": 3.667, "gap_ev": {"r2scan": 3.936, "hse06": 4.863, "dielectric_dependent_pbe0": 5.809, "dielectric_dependent_pbe0_with_vibrations": 5.652}, "cations": {"Al": {"anions_around": 4.429, "median_bond_angstrom": 1.819}, "Hf": {"anions_around": 6.19, "median_bond_angstrom": 2.114}}, "largest_force_left_ev_angstrom": 0.044, "structure_from_learned_potential": {"lattice_angstrom": [[11.166, 0.0, 0.0], [0.0, 11.166, 0.0], [0.0, 0.0, 11.166]], "sites_fractional": [["O", 0.5892, 0.1021, 0.4481], ["O", 0.0899, 0.6547, 0.338], ["O", 0.1974, 0.2904, 0.9423], ["O", 0.2884, 0.7233, 0.247], ["Al", 0.3923, 0.7768, 0.3648], ["Al", 0.7038, 0.503, 0.6901], ["Al", 0.1496, 0.0772, 0.1583], ["Hf", 0.3677, 0.5666, 0.8805], ["O", 0.0907, 0.7328, 0.1], ["O", 0.0555, 0.882, 0.4561], ["N", 0.3061, 0.5575, 0.5131], ["Hf", 0.4828, 0.5596, 0.5369], ["O", 0.9971, 0.1032, 0.1309], ["O", 0.0511, 0.0943, 0.889], ["O", 0.9071, 0.1042, 0.3599], ["Hf", 0.1035, 0.4394, 0.9232], ["Al", 0.4907, 0.3845, 0.0071], ["O", 0.8611, 0.6809, 0.0591], ["N", 0.1934, 0.9446, 0.2496], ["Al", 0.0821, 0.2856, 0.6437], ["O", 0.0369, 0.9578, 0.6781], ["Al", 0.8357, 0.4811, 0.4569], ["O", 0.265, 0.065, 0.5042], ["Al", 0.8362, 0.1568, 0.6745], ["O", 0.4125, 0.8605, 0.1145], ["O", 0.2019, 0.1944, 0.6964], ["Al", 0.3435, 0.3078, 0.2533], ["O", 0.89, 0.2944, 0.2512], ["O", 0.52, 0.5407, 0.9952], ["O", 0.5194, 0.6904, 0.4066], ["O", 0.8017, 0.1768, 0.0428], ["O", 0.2821, 0.9625, 0.7703], ["O", 0.7973, 0.0454, 0.5703], ["Al", 0.8546, 0.1467, 0.2062], ["O", 0.2034, 0.7626, 0.6834], ["O", 0.6994, 0.1222, 0.2413], ["N", 0.024, 0.5073, 0.1474], ["O", 0.599, 0.0749, 0.7364], ["O", 0.8507, 0.0675, 0.8061], ["Hf", 0.5686, 0.2891, 0.4776], ["Hf", 0.2313, 0.1384, 0.8698], ["Hf", 0.5347, 0.2606, 0.7687], ["O", 0.6572, 0.7458, 0.9145], ["Hf", 0.724, 0.9484, 0.8564], ["O", 0.2486, 0.4383, 0.2841], ["N", 0.4174, 0.636, 0.7206], ["O", 0.6295, 0.6856, 0.1537], ["O", 0.4764, 0.0776, 0.2139], ["Hf", 0.6271, 0.9742, 0.5745], ["O", 0.7647, 0.4372, 0.0756], ["Hf", 0.1885, 0.5722, 0.1744], ["Al", 0.9026, 0.263, 0.4191], ["Hf", 0.5548, 0.7549, 0.7468], ["O", 0.2702, 0.8163, 0.4573], ["O", 0.7555, 0.3324, 0.458], ["O", 0.7118, 0.8716, 0.4498], ["O", 0.8803, 0.8643, 0.9015], ["Hf", 0.9345, 0.6603, 0.229], ["Al", 0.2301, 0.8195, 0.8246], ["O", 0.2502, 0.5126, 0.021], ["Hf", 0.7007, 0.5971, 0.0138], ["Hf", 0.1519, 0.4894, 0.444], ["O", 0.4141, 0.1387, 0.8456], ["Al", 0.9583, 0.1677, 0.9909], ["O", 0.3846, 0.236, 0.396], ["O", 0.8446, 0.5143, 0.6188], ["O", 0.9764, 0.4095, 0.4349], ["Hf", 0.5897, 0.1665, 0.1051], ["O", 0.639, 0.0081, 0.0102], ["N", 0.4665, 0.3067, 0.143], ["O", 0.4303, 0.3854, 0.8561], ["Hf", 0.183, 0.92, 0.5899], ["Al", 0.9811, 0.5361, 0.7061], ["O", 0.5203, 0.4379, 0.4104], ["O", 0.7036, 0.8611, 0.7032], ["Al", 0.9123, 0.3936, 0.132], ["O", 0.0269, 0.3885, 0.7501], ["O", 0.4435, 0.2346, 0.6136], ["O", 0.18, 0.3249, 0.5216], ["Al", 0.4467, 0.996, 0.7759], ["Al", 0.2972, 0.2171, 0.5494], ["Hf", 0.7821, 0.3338, 0.9173], ["Al", 0.2408, 0.6102, 0.6552], ["Al", 0.59, 0.0131, 0.3093], ["Al", 0.1558, 0.8075, 0.3466], ["O", 0.4774, 0.8938, 0.6452], ["O", 0.2162, 0.5228, 0.7913], ["O", 0.9913, 0.6052, 0.8536], ["Hf", 0.5712, 0.845, 0.0634], ["Al", 0.9791, 0.7366, 0.9562], ["O", 0.6068, 0.2787, 0.9493], ["O", 0.9507, 0.221, 0.5824], ["Hf", 0.8887, 0.9436, 0.4348], ["N", 0.9558, 0.331, 0.9784], ["N", 0.8041, 0.596, 0.3449], ["O", 0.0858, 0.5743, 0.5963], ["O", 0.4605, 0.9217, 0.3712], ["Al", 0.9903, 0.9601, 0.827], ["O", 0.5086, 0.8896, 0.8734], ["O", 0.6453, 0.8905, 0.2251], ["O", 0.2268, 0.024, 0.0261], ["O", 0.3053, 0.7394, 0.9354], ["Hf", 0.2406, 0.8494, 0.0867], ["O", 0.5854, 0.4048, 0.6373], ["O", 0.878, 0.8272, 0.2944], ["Hf", 0.3317, 0.0501, 0.3323], ["Hf", 0.6833, 0.7354, 0.3251], ["O", 0.6368, 0.6338, 0.6336], ["O", 0.0956, 0.8474, 0.9002], ["O", 0.743, 0.2697, 0.7468], ["O", 0.2407, 0.1833, 0.2279], ["O", 0.7297, 0.4972, 0.8463]]}, "structure_after_r2scan": {"lattice_angstrom": [[11.146, 0.067, 0.051], [0.067, 11.199, -0.094], [0.051, -0.094, 11.105]], "sites_fractional": [["O", 0.5899, 0.1011, 0.4497], ["O", 0.0903, 0.6527, 0.3365], ["O", 0.1958, 0.2923, 0.946], ["O", 0.2877, 0.723, 0.2453], ["Al", 0.3936, 0.7786, 0.3606], ["Al", 0.703, 0.5019, 0.6882], ["Al", 0.1476, 0.0764, 0.1605], ["Hf", 0.3689, 0.5663, 0.8791], ["O", 0.0899, 0.7342, 0.1001], ["O", 0.0556, 0.8808, 0.4562], ["N", 0.3058, 0.5532, 0.5156], ["Hf", 0.4824, 0.5591, 0.5343], ["O", 0.9953, 0.1016, 0.1301], ["O", 0.0521, 0.0924, 0.8892], ["O", 0.9072, 0.1048, 0.36], ["Hf", 0.1014, 0.442, 0.9293], ["Al", 0.4884, 0.3849, 0.0079], ["O", 0.8593, 0.6835, 0.0587], ["N", 0.1924, 0.9457, 0.2519], ["Al", 0.0816, 0.2856, 0.6458], ["O", 0.0355, 0.9567, 0.6771], ["Al", 0.836, 0.4828, 0.4552], ["O", 0.2663, 0.0638, 0.5054], ["Al", 0.8378, 0.1557, 0.6737], ["O", 0.4126, 0.8598, 0.1194], ["O", 0.2015, 0.1947, 0.6984], ["Al", 0.3417, 0.3055, 0.2542], ["O", 0.8917, 0.2955, 0.2507], ["O", 0.5207, 0.5391, 0.9952], ["O", 0.5185, 0.6902, 0.4046], ["O", 0.7994, 0.1789, 0.0443], ["O", 0.2819, 0.9628, 0.7713], ["O", 0.7968, 0.0442, 0.5707], ["Al", 0.8538, 0.1482, 0.207], ["O", 0.2044, 0.7629, 0.6829], ["O", 0.6989, 0.1259, 0.2441], ["N", 0.0277, 0.5062, 0.1353], ["O", 0.5985, 0.0729, 0.7377], ["O", 0.8508, 0.0692, 0.8068], ["Hf", 0.5698, 0.2892, 0.4769], ["Hf", 0.2307, 0.1399, 0.8726], ["Hf", 0.5348, 0.2595, 0.7686], ["O", 0.6556, 0.744, 0.9138], ["Hf", 0.7239, 0.9513, 0.8549], ["O", 0.247, 0.4371, 0.284], ["N", 0.4188, 0.6356, 0.7201], ["O", 0.6255, 0.687, 0.1534], ["O", 0.4784, 0.0786, 0.2132], ["Hf", 0.6265, 0.9724, 0.5737], ["O", 0.7656, 0.4394, 0.0755], ["Hf", 0.1915, 0.5709, 0.1754], ["Al", 0.9038, 0.2638, 0.4193], ["Hf", 0.5557, 0.7547, 0.7465], ["O", 0.2715, 0.815, 0.4561], ["O", 0.7562, 0.3343, 0.4574], ["O", 0.7147, 0.8688, 0.45], ["O", 0.8794, 0.8662, 0.902], ["Hf", 0.9361, 0.662, 0.2267], ["Al", 0.2309, 0.8209, 0.8246], ["O", 0.2547, 0.5133, 0.0214], ["Hf", 0.7001, 0.5971, 0.0135], ["Hf", 0.1523, 0.4872, 0.4465], ["O", 0.4137, 0.1391, 0.847], ["Al", 0.9561, 0.1663, 0.9906], ["O", 0.383, 0.234, 0.3965], ["O", 0.8451, 0.5146, 0.6185], ["O", 0.9773, 0.4096, 0.4342], ["Hf", 0.592, 0.1683, 0.1051], ["O", 0.6386, 0.0086, 0.011], ["N", 0.4641, 0.3059, 0.1426], ["O", 0.4294, 0.3844, 0.8561], ["Hf", 0.1844, 0.9194, 0.5901], ["Al", 0.9796, 0.5368, 0.7083], ["O", 0.5193, 0.4347, 0.4075], ["O", 0.7041, 0.8596, 0.7025], ["Al", 0.9128, 0.3938, 0.1315], ["O", 0.0253, 0.3903, 0.7522], ["O", 0.4432, 0.2348, 0.6139], ["O", 0.1803, 0.3241, 0.5238], ["Al", 0.4459, 0.9958, 0.7771], ["Al", 0.2975, 0.2155, 0.5515], ["Hf", 0.7823, 0.3345, 0.9161], ["Al", 0.2398, 0.6093, 0.6578], ["Al", 0.591, 0.015, 0.308], ["Al", 0.1565, 0.8063, 0.3459], ["O", 0.4773, 0.8929, 0.6453], ["O", 0.2166, 0.5231, 0.7932], ["O", 0.9894, 0.6074, 0.8554], ["Hf", 0.571, 0.8468, 0.0633], ["Al", 0.9784, 0.7392, 0.9572], ["O", 0.6072, 0.2799, 0.9497], ["O", 0.9515, 0.2209, 0.5821], ["Hf", 0.8897, 0.944, 0.4333], ["N", 0.955, 0.3284, 0.9771], ["N", 0.8052, 0.5962, 0.3411], ["O", 0.0853, 0.5746, 0.599], ["O", 0.4616, 0.9223, 0.3707], ["Al", 0.9902, 0.9591, 0.8272], ["O", 0.508, 0.8909, 0.8743], ["O", 0.6496, 0.8916, 0.2247], ["O", 0.2277, 0.0236, 0.0275], ["O", 0.3067, 0.7414, 0.935], ["Hf", 0.2407, 0.8494, 0.0868], ["O", 0.5851, 0.404, 0.6363], ["O", 0.8813, 0.8276, 0.291], ["Hf", 0.3322, 0.0513, 0.3316], ["Hf", 0.6816, 0.7348, 0.3237], ["O", 0.637, 0.6322, 0.6296], ["O", 0.0947, 0.8476, 0.9001], ["O", 0.741, 0.2679, 0.7445], ["O", 0.238, 0.183, 0.2297], ["O", 0.7295, 0.4966, 0.8448]]}, "run_times": ["r²SCAN and HSE06 on the channel's crystal in our DFT code (4 atoms): 11 s on 16 vCPUs (Intel Xeon).", "melt, quench and vibrations of the glass with PET-MAD, 6 runs (112 atoms): 1,191 to 1,265 s each on 4 vCPUs (Intel Xeon).", "r²SCAN relaxation of the glass in our DFT code, 6 runs (112 atoms): 150 to 450 s each on 16 vCPUs (AMD EPYC).", "levels of the glass in our DFT code, once with HSE06 and twice with dielectric-dependent PBE0, 6 runs (112 atoms): 351 to 1,227 s each on 16 vCPUs (AMD EPYC, Intel Xeon).", "melt and quench of the insulator on the channel with PET-MAD, 10 runs (294 atoms): 989 to 1,937 s each on 16 vCPUs (AMD EPYC, Intel Xeon).", "r²SCAN relaxation of the stack in our DFT code, 10 runs (384 atoms): 434 to 1,218 s each on 16 vCPUs (AMD EPYC, Intel Xeon)."]}